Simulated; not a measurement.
{"formula": "Cd4Te2SeS", "space_group": "I-42m", "property": "point defect", "of": {"defect": "In on Cd's site"}, "method": {"name": "HSE06 supercell at one k-point, with the atoms held where r²SCAN+rVV10 left them after a search in PBEsol, and corrected for its size", "program": "VASP 6.6.1, with our DFT code for the band gap and the permittivities, and pydefect 0.10.1 for the correction", "known_error": "Twenty donors' levels were 0.13 eV from measured ones on average, but the eight deeper than 0.1 eV were 0.3 off and the worst 1.2."}, "notes": ["Charges from +1 to −1 were calculated, in a supercell of 48 atoms whose images lie 11.7 Å apart. There, at one mean-value k-point, away from Γ, VASP relaxed eleven defect structures with PBEsol, and then, with r²SCAN+rVV10, the best at each charge that the defect held. A relaxation stops, often at its first step in the second functional, once it is predicted to gain under 4 meV more in the first or 8 meV in the second, and that gain is counted. One that runs out of steps may have up to 50 meV left. The size correction (after Kumagai and Oba) uses a static permittivity of 10.2 to 10.3 by axis.", "Only the nearest neighbours are listed, so longer bonds may be left out.", "A shallow level's depth isn't the hybrid's own, since the model takes its mass and permittivity from the study in r²SCAN.", "The remaining notes are on the crystal's structure and ground state.", "Without spin–orbit coupling, a narrow gap in r²SCAN+rVV10 of a compound of Sb, Te, Hg or Tl can be too wide as well as too narrow.", "With spin–orbit coupling a gap in r²SCAN+rVV10 is usually too narrow, so it needn't be nearer the real one than the gap without."], "structure": {"cell": {"a": 6.262, "c": 12.422}, "sites": [["Cd", "8i", 0.2426, 0.2426, 0.3871], ["Te", "4d", 0, 0.5, 0.25], ["Se", "2a", 0, 0, 0], ["S", "2b", 0, 0, 0.5]], "relaxed_in": "r²SCAN+rVV10", "starting_structure": "a calculated one from the Alexandria database"}, "values": {"host_band_gap_eV": 1.38, "stable_charges": [1, 0], "transition_levels": [{"charges": "+1/0", "above_valence_band_eV": 1.36, "below_conduction_band_eV": 0.01, "kind": "shallow donor"}]}, "ground_state": {"method": "r²SCAN+rVV10", "program": "our DFT code", "energy_above_hull_meV_per_atom": 26, "magnetic_order": "none"}, "notes_on_the_results": {"notes": ["VASP then ran HSE06 on two of the defect's structures and on the perfect cell, with the atoms held. Those are the states that were stable in r²SCAN or might become so, and the hybrid hasn't tested any other charge. The valence-band top is the perfect cell's highest level, moved by r²SCAN's step from its k-point to the true top, and the gap of 1.4 eV is HSE06's by our DFT code. These values leave out spin–orbit coupling, which narrows the ground state's gap by 0.21 eV.", "As the Fermi level rises through the gap, the defect's charge goes from +1 to 0. (+1/0) is shallow: no deeper state of its electron was found, and a hydrogen-like model with a calculated band mass of 0.12 free-electron masses binds it by roughly 0.015 eV. No negative state was found to be stable in the gap.", "Counting from the valence-band top, the study from r²SCAN+rVV10's energies, in the same gap, has (+1/0) shallow, about 0.015 eV from the conduction-band bottom by a hydrogen-like model.", "At a charge of +1, it has 1 S at 2.52 Å, 1 Se at 2.63 Å and 2 Te at 2.75 Å, where Cd had 1 S at 2.57 Å, 1 Se at 2.68 Å and 2 Te at 2.79 Å."]}, "run_times": {"this_property": ["Our DFT code, r²SCAN single point, 2 runs (8 atoms): 8 s (36 k-points) and 11 s (147 k-points) on 4 vCPUs (Intel Xeon).", "Our DFT code, r²SCAN single point with band energies, 3 runs (8 atoms): from 9 s (5×5×5 k-mesh, bands at 3 k-points) to 32 s (5×5×5 k-mesh, bands at 61 k-points) on 4 vCPUs (Intel Xeon), summing to 52 s.", "Our DFT code, HSE06 single point with band energies (8 atoms, 75 k-points, bands at 1 k-point): 85 s on 16 vCPUs (Intel Xeon).", "Our DFT code, r²SCAN DFPT Γ-point phonons, permittivity and Born charges with their ground state (8 atoms, 5×5×5 k-mesh, 9×9×9 k-mesh for the density and further k-points of its own for the field's response): 3.0 min on 4 vCPUs (Intel Xeon 6975P-C).", "pydefect, finite-size charge corrections, 17 runs: 2 to 5 s each on 4 vCPUs, summing to 42 s.", "Its runs, timed or not, include those on the perfect crystal, and the semilocal search for the defect's structures."]}}